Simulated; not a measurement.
{"formula": "Ba2SiTe2Se2", "space_group": "P2_1/m", "property": "surface energy and band edges", "of": {"face": "(0 0 1)", "termination": "Ba, with Te at 0.48 Å beneath it as cut"}, "method": {"name": "r²SCAN+rVV10 on a slab, with HSE06 for the band edges that are marked so", "program": "dft", "known_error": "In our tests on ten faces, ionisation energies were on average 0.4 eV off in HSE06 and 0.8 in r²SCAN, and up to 1.1 and 1.7 too low (MgO), and seven faces' affinities 0.3 and 0.4 eV off on average, and up to 0.9 and 1.2; the surface energy is untested."}, "notes": ["The cut breaks 7.6 Ba–Se (3.35 Å) and 3.8 Ba–Te (3.53 Å) bonds per nm², for the two new faces together.", "The slab is bare and stoichiometric. A learned potential (PET-OMat) chose its cut and starting positions, from which r²SCAN+rVV10 relaxed it, with its middle held. A reconstruction may have been missed.", "The remaining notes are on the crystal's structure and ground state.", "The gap in r²SCAN+rVV10 is typically 20 to 30% too narrow, by our tests.", "With spin–orbit coupling a gap in r²SCAN+rVV10 is usually too narrow, so it needn't be nearer the real one than the gap without."], "structure": {"cell": {"a": 7.318, "b": 7.169, "c": 9.363, "beta": 108.69}, "sites": [["Ba", "2e", 0.2111, 0.25, 0.0485], ["Ba", "2e", 0.2442, 0.25, 0.5628], ["Si", "2e", 0.7959, 0.25, 0.2057], ["Te", "2e", 0.6019, 0.25, 0.3835], ["Te", "2e", 0.6282, 0.25, 0.9261], ["Se", "4f", 0.0037, 0.4998, 0.7393]], "relaxed_in": "r²SCAN+rVV10", "starting_structure": "a calculated one from the Open Quantum Materials Database", "slab": {"atoms": 42, "thickness_A": 26.6, "surface_cell": {"a": 7.17, "b": 7.32, "gamma": 90.0}}}, "values": {"surface_energy_J_per_m2": 0.45, "ionisation_energy_eV": 3.94, "electron_affinity_eV": 2.06, "ionisation_energy_hse06_eV": 4.16, "electron_affinity_hse06_eV": 1.86, "gap_at_face_eV": 1.88, "tensile_surface_stress_averaged_over_directions_N_per_m": 0.3, "outer_atoms_move_out_from_slab_middle_A": {"Ba": -0.4}}, "ground_state": {"method": "r²SCAN+rVV10", "program": "dft", "energy_above_hull_meV_per_atom": 0, "magnetic_order": "none"}, "notes_on_the_results": {"notes": ["The values leave out spin–orbit coupling, which takes the crystal's gap from 1.88 to 1.75 eV, and can move both band edges."]}, "run_times": {"this_property": ["The learned potential PET-OMat, first guess at the structure, which DFT may not use (14 atoms): 11 s on 4 vCPUs (AMD EPYC).", "The learned potential PET-OMat, screening and relaxations of candidate slabs, 3 runs (at most 128 atoms): from 62 s (1 face) to 5.1 min (13 faces) on 16 vCPUs (AMD EPYC), summing to 7.3 min.", "r²SCAN+rVV10 relaxation in a fixed cell, 6 runs (cell with vacuum): from 22 s (28 atoms, 6 k-points, 4 steps) to 39 s (42 atoms, 6 k-points, 5 steps) on 16 vCPUs (AMD EPYC), summing to 3.0 min.", "r²SCAN+rVV10 single point, 7 runs (cell with vacuum): from 13 s (28 atoms, 9 k-points) to 28 s (42 atoms, 9 k-points) on 16 vCPUs, summing to 2.4 min.", "r²SCAN+rVV10 single point, 5 runs: from 14 s (14 atoms, 3×3×3 k-mesh) to 32 s (28 atoms, 4 k-points, cell with vacuum) on 4 vCPUs (AMD EPYC), summing to 1.8 min.", "r²SCAN+rVV10 single point with band energies, 3 runs (42 atoms, cell with vacuum): from 47 s (9 k-points, bands at 14 k-points) to 64 s (6 k-points, bands at 17 k-points) on 16 vCPUs (AMD EPYC), summing to 2.6 min.", "r²SCAN+rVV10 single point with band energies, 2 runs (14 atoms, bands at 1 k-point): 13 s (24 k-points) and 14 s (3×3×3 k-mesh) on 4 vCPUs (AMD EPYC).", "HSE06 single point with band energies (14 atoms, 24 k-points, bands at 2 k-points): 25 s on 16 vCPUs (AMD EPYC).", "HSE06 single point, 3 runs (28 atoms, 4 k-points, cell with vacuum): 38 to 67 s each on 16 vCPUs (AMD EPYC), summing to 2.5 min.", "Together these used 5.0 vCPU-hours.", "These runs were for 3 cuts of its faces together."]}}